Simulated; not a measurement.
{"formula": "PdF3", "space_group": "R-3c", "property": "magnetic ground state among collinear orders", "method": {"name": "r²SCAN", "program": "dft", "known_error": "On oxides and halides that come out as metals without a U in our tests, it told rightly whether a magnet has a net moment or is an antiferromagnet in 25 of 44, and gave moments to 32 of 38 that have no magnetic order. Its competing phases and elements may have used one too. Put on one zero, their energies agreed within 0.13 meV per atom in nine of ten, but about one magnetic run in fifty ended in another state."}, "notes": ["The moments are spins alone, and a site's is that within a sphere whose radius is about 0.4 of its atom's shortest bond.", "The polarisation is averaged over about 0.1 eV.", "A real form can lie above another if it is made at high pressure or temperature. DFT can also misrank two forms, as r²SCAN puts rutile above anatase, and hcp Co above bcc.", "Without a U, r²SCAN can turn an insulating oxide or halide with moments into a metal.", "r²SCAN can give a metal moments that are too large, or that the real one lacks, and can choose the wrong order."], "caution": "Some of these results are doubtful; see the notes after them.", "values": {"magnetic_order": "ferromagnetic", "kind_of_order_is_decided_in_this_method": true, "net_moment_μB_per_formula_unit": 1.0, "magnetisation_T": 0.23, "site_moments_μB": {"Pd": 0.69, "F": 0.07}, "spin_polarisation_at_fermi_level_percent": 100, "whole_band_gap_of_the_insulating_spin_eV": 1.47, "list_of_orders": [{"order": "parallel spins", "energy_meV_per_magnetic_atom": 0}, {"order": "spins opposed in 1/6 of the Pd–Pd pairs at 3.74 Å and 1/3 at 5.03 Å", "energy_meV_per_magnetic_atom": 17.4}, {"order": "spins opposed in 1/3 of the Pd–Pd pairs at 3.74 Å and 2/3 at 5.03 Å", "energy_meV_per_magnetic_atom": 44}, {"order": "spins opposed in half of the Pd–Pd pairs at 3.74 Å and 2/3 at 5.03 Å", "energy_meV_per_magnetic_atom": 46}]}, "measured": ["Measured on PdF3 (R-3): ordered moment 1.75 μB (powder, for Pd, neutron diffraction).", "Measured on Pd2F6 (phase not stated): saturation moment per atom 0.225 μB (4.2 K)."], "structure": {"cell": {"a": 5.033, "c": 14.111}, "sites": [["Pd", "6b", 0, 0, 0], ["F", "18e", 0.3509, 0, 0.25]], "relaxed_in": "r²SCAN", "starting_structure": "a calculated one from the Materials Project"}, "ground_state": {"method": "r²SCAN", "program": "dft", "energy_above_hull_meV_per_atom": 20}, "notes_on_the_results": {"notes": ["By their coarse meshes of k-points, the list's energies can be several meV off.", "The crystal lies 20 meV per atom above another structure of this formula, one from our own calculations in space group R-3.", "This is the lowest state found from eight collinear starts. The list's distances and energies, per Pd, are from rougher runs with fewer k-points, on the structure relaxed from parallel spins. With the two compared states relaxed and with the full k-points, the best other state (spins opposed in 1/3 of the pairs at 3.74 Å and 2/3 at 5.03 Å) lies 9.2 meV per Pd higher. The gap depends on the magnetic order: on the k-points of the final runs in r²SCAN, an order with opposed spins at +9.2 meV per Pd has a gap of about 0.5 eV, where the given order has none. The list leaves out further states, from +54 up.", "The best other state, which lay at +44 meV per Pd in the rougher runs, has relaxed into a structure that differs from the ground state's by a strain of up to 1.9% and shifts of up to 0.07 Å. A start with parallel spins that is relaxed from there reaches no clearly lower form.", "The Pd ions lie on a symmetry axis and, by a rough count from the net moment, may have their d level partly filled, and no run started from a Jahn–Teller distortion that alternates from ion to ion. So r²SCAN could have missed a gap that needs such a distortion, or an order of the orbitals or charges.", "It is a half-metal, with its gap in the minority spin."]}}